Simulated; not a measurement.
{"formula": "AgGaGeS4", "space_group": "I-4", "property": "point defect", "of": {"defect": "Ge on Ga's site"}, "method": {"name": "DD-RSH-CAM supercell at one k-point, with the atoms held where r²SCAN left them after a search in PBEsol, and corrected for its size", "program": "VASP 6.6.1, with our DFT code for the band gap and the permittivities, and pydefect 0.10.1 for the correction"}, "notes": ["Charges from +1 to −1 were calculated, in a supercell of 56 atoms whose images lie 11.5 Å apart. There, at one mean-value k-point, away from Γ, VASP relaxed ten defect structures with PBEsol, and then, with r²SCAN, the best at each charge that the defect held. A relaxation stops, often at its first step in the second functional, once it is predicted to gain under 4 meV more in the first or 8 meV in the second, and that gain is counted. One that runs out of steps may have up to 50 meV left. The size correction (after Kumagai and Oba) uses a static permittivity of 8.4 to 8.8 by axis.", "Only the nearest neighbours are listed, so longer bonds may be left out.", "The remaining notes are on the crystal's structure and ground state.", "r²SCAN puts Cu's and Ag's filled d levels too high, so such a compound's gap is typically 0.6 to 1.1 eV too narrow, and can close."], "caution": "The crystal's structure or ground state is in some doubt; see the notes after the results.", "values": {"host_band_gap_eV": 3.74, "stable_charges": [1, -1], "further_charges_may_be_stable": true, "transition_levels": [{"charges": "+1/-1", "above_valence_band_eV": 2.74, "below_conduction_band_eV": 0.99}]}, "structure": {"cell": {"a": 5.737, "c": 9.675}, "sites": [["Ag", "2a", 0, 0, 0], ["Ga", "2b", 0, 0, 0.5], ["Ge", "2c", 0, 0.5, 0.25], ["S", "8g", 0.2187, 0.2435, 0.3646]], "relaxed_in": "r²SCAN", "starting_structure": "a calculated one from the Alexandria database"}, "ground_state": {"method": "r²SCAN", "program": "our DFT code", "energy_above_hull_meV_per_atom": 0, "magnetic_order": "none"}, "notes_on_the_results": {"notes": ["VASP then ran DD-RSH-CAM on three of the defect's structures and on the perfect cell, with the atoms held. Those are the states that were stable in r²SCAN or might become so, and the hybrid hasn't tested any other charge. The valence-band top is the perfect cell's highest level, moved by r²SCAN's step from its k-point to the true top, and the gap of 3.7 eV is DD-RSH-CAM's by our DFT code. DD-RSH-CAM's share of exact exchange falls from 100% at short range to 17% at long range, which is the inverse of the crystal's electronic permittivity, and is half way between at 0.4 Å.", "As the Fermi level rises through the gap, the defect's charge goes from +1 to −1. (+1/−1) lies 2.74 eV above the valence-band top and 0.99 eV below the conduction-band bottom. It takes more than one electron at once, but there the charge 0 lies 0.05 eV higher, so near that a negative U isn't shown.", "Counting from the valence-band top, the study from r²SCAN's energies, in HSE06's gap of 3.1 eV, has (+1/0) at 2.16 eV; (0/−1) at 2.21 eV. That puts (+1/0) 0.91 eV and (0/−1) 0.86 eV below HSE06's conduction-band bottom.", "At a charge of +1, it has 4 S at 2.25 Å, where Ga had 4 S at 2.29 Å. At a charge of −1, it has 4 S at 2.46 to 2.61 Å, where Ga had 4 S at 2.29 Å, and lies 0.3 Å off the site.", "The remaining notes are on the crystal's structure and ground state.", "Learned potentials relaxed some other structures of this formula and put them higher, and DFT didn't calculate them, so one may still be lower."], "on_the_method": {"known_error": "This sort of defect wasn't checked systematically, but donors' levels deeper than 0.1 eV were 0.4 eV from measured ones on average, and anion vacancies' 0.2 eV."}}, "run_times": {"this_property": ["Our DFT code, r²SCAN DFPT permittivity and Born charges with their ground state (7 atoms, 5×5×5 k-mesh, further k-points of its own for the field's response): 9 s on 16 vCPUs (AMD EPYC).", "Our DFT code, RPA@r²SCAN dielectric matrix at one q-point with its ground state (7 atoms, 4 k-points, 664 empty bands, 150 eV screening cutoff): 6 s on 16 vCPUs (AMD EPYC).", "Our DFT code, DD-RSH-CAM single point (7 atoms, 4×4×4 k-mesh): 29 s on 16 vCPUs (Intel Xeon).", "Our DFT code, DD-RSH-CAM's screened stand-in single point with band energies (7 atoms, 4×4×4 k-mesh, bands at 3 k-points): 68 s on 16 vCPUs (Intel Xeon).", "Our DFT code, r²SCAN single point (7 atoms, 4×4×4 k-mesh): 5 s on 4 vCPUs (AMD EPYC).", "Our DFT code, HSE06 single point with band energies (7 atoms, 4×4×4 k-mesh, bands at 3 k-points): 47 s on 16 vCPUs (AMD EPYC).", "Our DFT code, r²SCAN single point with band energies (7 atoms, 5×5×5 k-mesh, bands at 4 k-points): 8 s on 4 vCPUs (AMD EPYC).", "Our DFT code, r²SCAN DFPT Γ-point phonons, permittivity and Born charges with their ground state (7 atoms, 5×5×5 k-mesh, further k-points of its own for the field's response): 24 s on 16 vCPUs (AMD EPYC).", "pydefect, finite-size charge corrections, 11 runs: 2 to 3 s each on 4 vCPUs, summing to 25 s.", "Its runs, timed or not, include those on the perfect crystal, and the semilocal search for the defect's structures."]}}